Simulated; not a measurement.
{"formula": "CdGeAs2", "space_group": "I-42d", "property": "point defect", "of": {"defect": "As vacancy"}, "method": {"name": "r²SCAN+rVV10 supercell at one k-point, searched from several starting structures in PBEsol, corrected for its size, and set against HSE06's band edges", "program": "VASP 6.6.1, with our DFT code for the band edges and the permittivity, and pydefect 0.10.1 for the correction", "known_error": "Seven anion vacancies' levels were 0.6 eV from measured ones on average; formation energies were 0.5 eV off for Schottky and Frenkel pairs, nearly all in halides, and a like calculation of neutral oxygen vacancies was 0.8 eV off."}, "caution": "Some of these results are doubtful; see the notes after them.", "structure": {"cell": {"a": 5.957, "c": 11.236}, "sites": [["Cd", "4a", 0, 0, 0], ["Ge", "4b", 0, 0, 0.5], ["As", "8d", 0.2784, 0.25, 0.125]], "relaxed_in": "r²SCAN+rVV10", "starting_structure": "a calculated one from the Materials Project"}, "values": {"host_band_gap_eV": 0.52, "stable_charges": [0, -1], "further_charges_may_be_stable": true, "transition_levels": [{"charges": "0/-1", "above_valence_band_eV": 0.04, "below_conduction_band_eV": 0.48, "kind": "probably a shallow acceptor"}], "formation_energy_with_fermi_level_at_valence_band_top_eV": {"+1": 1.96, "0": 1.86, "-1": 1.91, "-2": 3.02}, "formation_energy_with_fermi_level_in_mid_gap_eV": 1.65, "growth_for_these_energies": {"favours_the_defect": "most", "chemical_potentials_from_elements_at_0_K_eV": {"As": -0.21}, "in_equilibrium_with": ["elemental Ge", "solid Cd₃As₂ from the Materials Project"]}, "opposite_growth": {"chemical_potentials_from_elements_at_0_K_eV": {"As": -0.03}, "in_equilibrium_with": ["solid Cd₂GeAs₄ from the Materials Project", "solid GeAs₂ from the Materials Project"], "adds_to_formation_energy_eV": 0.18}, "unpaired_electrons": {"0": 1, "-1": 0}}, "ground_state": {"method": "r²SCAN+rVV10", "program": "our DFT code", "energy_above_hull_meV_per_atom": 0, "magnetic_order": "none"}, "notes_on_the_results": {"notes": ["Charges from +3 to −3 were calculated, in a supercell of 48 atoms whose images lie 11.0 Å apart. There, at one mean-value k-point, away from Γ, VASP relaxed 20 defect structures with PBEsol, and then, with r²SCAN+rVV10, the best at each charge that the defect held. A relaxation stops, often at its first step in the second functional, once it is predicted to gain under 4 meV more in the first or 8 meV in the second, and that gain is counted. One that runs out of steps may have up to 50 meV left. The size correction (after Kumagai and Oba) uses a static permittivity of 15.2 to 15.7 by axis, from our DFT code's perturbation theory with r²SCAN. That functional gives this crystal a direct gap of only 0.18 eV, so the permittivity is a rough one, from a coarse k-mesh that avoids the points of high symmetry.", "Aligned by the mean electrostatic potential, HSE06's valence-band top lies 0.15 eV below r²SCAN+rVV10's, and its conduction-band bottom 0.21 eV above r²SCAN+rVV10's, whose gap is 0.16 eV with the supercell's settings. Unless it is said below, a deep level stays put while those edges move, so its depth changes by that edge's shift.", "No positive state was found to be stable in the gap (though the crossing (+1/0) lies only 0.10 eV inside the valence band). At a charge of 0 the hole has a wide orbital made of the band's own states, so that hole's energy is counted from the valence-band top, and moves with it from r²SCAN to HSE06.", "At a charge of 0, with one unpaired electron and 55% of the atoms' spin on two Ge and four As, one Cd atom nearby moves 1.3 Å towards the site, and then has 2 Ge at 2.88 to 2.98 Å, 3 As at 2.88 to 3.22 Å and 1 Cd at 3.47 Å. At a charge of −1, one Cd atom nearby moves 1.3 Å towards the site, and then has 2 Ge at 2.81 to 2.92 Å, 3 As at 2.89 to 3.25 Å and 1 Cd at 3.45 Å.", "At a charge of +1 it or the atoms near it can rearrange, but the best such structure that was found misses being stable by 0.10 eV where it comes nearest: its 2 nearest Ge (at first 2.44 Å away) move about 0.25 Å inwards, and its 2 nearest Cd (at first 2.63 Å away) move about 0.25 Å outwards.", "The charge +1 would be stable if its energy weren't taken to move with the valence-band top from r²SCAN to HSE06. In our runs HSE06 gave about two thirds of such defects a positive charge, so any level near that band may be wrong, and +1 may be stable.", "With the Fermi level at the valence-band top, the formation energy is 4.18 eV at a charge of −3. By these runs that charge is never stable, and in a larger cell the defect may not keep it.", "The level (0/−1) is probably shallow, since nearly all of its depth is the correction for the cell's size. Only the nearest neighbours are listed, so longer bonds may be left out.", "The remaining notes are on the crystal's structure and ground state.", "In r²SCAN+rVV10, a gap as narrow as this crystal's is often half the real one, or less."]}, "run_times": {"this_property": ["Our DFT code, r²SCAN single point, 2 runs (8 atoms): 5 s (75 k-points) and 8 s (200 k-points) on 4 vCPUs (AMD EPYC).", "Our DFT code, r²SCAN single point with band energies, 4 runs (8 atoms): from 6 s (147 k-points, bands at 3 k-points) to 13 s (5×5×5 k-mesh, bands at 4 k-points) on 4 vCPUs (AMD EPYC), summing to 39 s.", "Our DFT code, HSE06 single point (8 atoms, 75 k-points): 23 s on 16 vCPUs (AMD EPYC).", "Our DFT code, HSE06 single point with band energies (8 atoms, 75 k-points, bands at 3 k-points): 57 s on 16 vCPUs (AMD EPYC).", "Our DFT code, r²SCAN DFPT permittivity and Born charges with their ground state (8 atoms, 75 k-points): 13 min on 4 vCPUs (AMD EPYC).", "Our DFT code, r²SCAN DFPT Γ-point phonons with their ground state (8 atoms, 75 k-points): 9.9 min on 16 vCPUs (AMD EPYC).", "pydefect, finite-size charge corrections, 21 runs: 2 s each on 4 vCPUs (AMD EPYC), summing to 42 s.", "Its runs, timed or not, include those on the perfect crystal, and any on an element, but not those behind its hull of competing phases."]}}